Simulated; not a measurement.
{"series": "Guests put into the same voids of amorphous Mo₂C, in which only the guest changes", "guest": "In", "host": "amorphous Mo₂C", "what": "One extra In atom, put in turn into each cell's roomiest void and the roomiest that lies 4.5 Å or more from that, and the lowest way that was found out of the place in which it comes to rest. That can be the site of a host atom, which it has pushed away. These are single hops, often uphill or with neighbours moving too, and not a path across the film.", "method": "Plane-wave PAW DFT in our DFT code, in neutral cells at the host's own lattice, with a Gaussian smearing of 0.1 eV and no vibrational terms. r²SCAN relaxed the atoms to about 0.025 eV/Å, and ran climbing-image elastic bands to 0.06, at the one k-point (¼, ¼, ¼) and without the program's default test that a top has only one unstable direction. Its energies are single points with a search for lower electronic states, on a shifted 2×2×2 mesh, with a smooth cutoff centred on 510 eV, and are extrapolated to no smearing. PBEsol and RPBE have the same structures, scaled to the host's volume in that functional, with no relaxation or search of their own, so a very low barrier can come out negative. They start from r²SCAN's state, or for a foreign guest from V to Ni afresh, with a moment on it.", "search": "The learned potential PET-MAD-S 1.6 let the guest fall, up to six times, to any lower state that it found within 2 Å or behind a barrier under 0.3 eV. It then pulled it in up to 16 directions until it rested in a well 2 Å or more away, and relaxed up to six of those paths. r²SCAN ran up to four of the lowest. From r²SCAN's start, another learned potential then made bands to up to 32 points around the guest, and r²SCAN ran up to three of the lowest. Where r²SCAN met a lower start, both searches proposed again from there, for up to six rounds in all. r²SCAN's lowest band from the last start that moves the guest 1.8 Å or more is given, with any that ends in a well preferred. In 2 of the voids a like guest's result pointed to a much lower path or site, so its path, or its whole structure with this guest in its place, was tried too, with more rounds from any lower start. ", "definitions": "The solution energy is the cell's with the guest, less the host's and that of an atom of the guest's element. Where the host relaxed to a lower state once the guest was taken out, that state is the reference (host_settled_by_eV). The barrier is the path's top over its start, and the top over the element is the sum of those two. Any settling of the glass along the path counts in its top and end. An element's reference is its crystal, relaxed in each functional: body-centred tetragonal In. A rate is (kT/h) exp(−barrier/kT), with that prefactor assumed, for a guest that is already at the start. It ignores the hop back, and so is no rate of diffusion. Neighbours lie within 0.45 Å of the sum of the two covalent radii. Charges and volumes are Bader's, and are null where the program warned of unstable basins at or beside the guest, and for Be, whose charges proved erratic. Moments are Hirshfeld's, and in a host that is otherwise no magnet a small one on the cell alone may be an artefact. atoms_near lists those within 3.6 Å of the guest, by their x, y and z from it in Å. band is at the one k-point, and gives each image's distance of the guest from its start in Å, and its energy in eV. Of the other bands, an unfinished one was usually stopped as too high, so its top is no saddle, and one to no well ends under 0.05 eV below its top. band's_warnings are the program's own codes. estimated_change_at_a_relaxed_volume_eV comes from the pressures and the bulk modulus, and isn't included in any value.", "lab_check": "This missed its check. It rests on three loose measurements of Cu's activation energy, with a mark of 25% on average. The last probably includes the energy of solution, and our mean top over the element is 58% under it. We found no value that we could use for amorphous Ta–N, Ta–Si–N, Ti–Si–N, W–N or a carbide. In 32 scored cases in metallic glasses the same barrier was on average 53% off, and too low in all. So these single hops' barriers and rates shouldn't be taken for those of long-range diffusion. No solution energy was checked.", "known_errors": "Sites differ, so in nitrides and carbides a case's mean solution energy has a standard error of about 0.24 eV (34% of its typical size), and its mean barrier one of 0.23 eV (18%). In other hosts those are 0.16 eV (26%) and 0.18 eV (16%). A missed path leaves a barrier too high, and a missed site leaves a solution energy too high and usually its barrier too low. A settling of the glass that no run exposed counts as binding, and leaves a solution energy too low. The later rounds of the search lowered the first round's top by over 0.1 eV in 161 of 791 voids. In 5% of hops the motion across the top is chiefly the host's, so the barrier of the guest's own step may differ. In 15 cases, a search twice as hard from another seed moved 90 solution energies by a mean of 0.24 eV (31% of their mean size): 22 down and 14 up by over 0.1 eV, and at worst by 2.0. It moved 88 barriers by a mean of 0.29 eV (22% of their mean size): 22 down and 24 up by over 0.1 eV, and at worst by 2.5. It moved those 15 cases' mean barriers by a mean of 0.16 eV (12% of their mean size). Going from the one k-point to the mesh moved 1309 barriers of voids and vacancies by a mean of 0.05 eV (5% of their mean size), and a 3×3×3 mesh then moved 16 voids' barriers by a mean of 0.02 eV (1% of their mean size). VASP's r²SCAN, on the same structures, differed from 23 barriers by a mean of 0.005 eV (0.5% of their mean size). The test of a top's order left 13 voids' barriers unchanged, 12 of them in metallic glasses. Three more, in trial cells of nitrides, gave no comparison, as the repeat found a lower start. No larger cell was tried.", "the_host": {"cells": "3 periodic cells with no surface, chosen from four or five for a low energy and no strong Bragg peak, though so small a cell can be partly ordered or demixed. Learned potentials quenched them from the melt (NEP89, under 1 GPa, at about 40 and 200 K/ps). The learned PET-MAD-S 1.6 annealed each briefly and kept whichever of 470 or more local disturbances, swaps of unlike atoms among them, lowered it, and r²SCAN relaxed it to about zero stress. Such a glass can still settle further, and a deposited film can be more porous, less pure or crystalline.", "atoms_in_a_cell": {"C": 36, "Mo": 72}, "in_r²SCAN_without_spin": {"density_g_cm3": 9.02, "one_cell's_rough_bulk_modulus_GPa": 280, "states_at_the_Fermi_level_per_eV_and_atom": 0.53, "mean_Bader_charges_e": {"C": -1.48, "Mo": 0.74}}}, "over_the_voids": {"solution_energy_eV": {"count": 6, "mean": {"r²SCAN": 1.93, "PBEsol": 1.76, "RPBE": 2.09}, "r²SCAN's_range": [2.53], "r²SCAN's_standard_error": 0.29, "methods'_agreement_beyond_0.05_eV": {"on_each_member's_sign": {"agree": 6, "disagree": 0}, "on_each_pair's_order": {"agree": 12, "disagree": 2, "too_close_to_tell": 1}}}, "barrier_eV": {"count": 6, "mean": {"r²SCAN": 2.09, "PBEsol": 2.08, "RPBE": 2.02}, "r²SCAN's_range": [1.12, 3.06], "r²SCAN's_standard_error": 0.29, "methods'_agreement_beyond_0.05_eV": {"on_each_member's_sign": {"agree": 6, "disagree": 0}, "on_each_pair's_order": {"agree": 14, "disagree": 0, "too_close_to_tell": 1}}}, "top_over_the_element_eV": {"count": 6, "mean": {"r²SCAN": 4.02, "PBEsol": 3.84, "RPBE": 4.11}, "r²SCAN's_range": [5.41], "r²SCAN's_standard_error": 0.34, "methods'_agreement_beyond_0.05_eV": {"on_each_member's_sign": {"agree": 6, "disagree": 0}, "on_each_pair's_order": {"agree": 14, "disagree": 1}}}}, "voids": [{"cell": 1, "solution_energy_eV": {"r²SCAN": 1.18, "PBEsol": 1.25, "RPBE": 1.56}, "barrier_eV": {"r²SCAN": 2.7, "PBEsol": 2.51, "RPBE": 2.55}, "top_over_the_element_eV": {"r²SCAN": 3.88, "PBEsol": 3.76, "RPBE": 4.11}, "end_over_start_eV": {"r²SCAN": 0.78, "PBEsol": 0.85, "RPBE": 0.78}, "log10_of_the_hop's_rate_per_s": {"100 °C": {"r²SCAN": -23.5, "PBEsol": -21.0, "RPBE": -21.5, "spread": 2.5}, "400 °C": {"r²SCAN": -7.0, "PBEsol": -5.7, "RPBE": -5.9, "spread": 1.3}}, "in_r²SCAN": {"start's_distance_from_the_void_Å": 1.2, "at_the_start": {"neighbours": {"C": {"count": 1, "shortest_Å": 2.37, "mean_Å": 2.37}, "Mo": {"count": 10, "shortest_Å": 2.68, "mean_Å": 2.96}}, "charge_e": 0.04, "volume_Å³": 18.2, "moment_μB": 0.0}, "host_atoms_displaced_over_1_Å_at_the_start": {"C": 3, "Mo": 2}, "rise_in_the_cell's_pressure_on_insertion_GPa": 3.43, "estimated_change_at_a_relaxed_volume_eV": {"solution_energy": -0.18, "barrier": 0.0}, "at_the_top": {"neighbours": {"C": {"count": 1, "shortest_Å": 2.58, "mean_Å": 2.58}, "Mo": {"count": 9, "shortest_Å": 2.55, "mean_Å": 2.82}}, "charge_e": 0.06, "volume_Å³": 16.5, "moment_μB": 0.0, "atoms_near": "Mo 0.41 2.50 -0.28; C -2.41 0.03 0.93; Mo -1.19 -1.36 1.92; Mo 0.75 -1.16 -2.30; Mo 2.55 0.78 0.52; C -1.16 -0.03 -2.49; Mo -2.33 -1.10 -1.07; Mo 1.59 -2.23 0.55; Mo -2.44 1.57 -0.58; Mo 1.00 -0.08 2.89; C -0.34 -2.98 0.62; Mo -1.52 1.66 2.21; C 2.65 -0.84 1.95"}, "moving_most_across_the_top": "Mo, 2.6 Å from the guest", "at_the_end": {"neighbours": {"C": {"count": 1, "shortest_Å": 2.36, "mean_Å": 2.36}, "Mo": {"count": 10, "shortest_Å": 2.58, "mean_Å": 2.94}}, "charge_e": 0.18, "volume_Å³": 16.8, "moment_μB": 0.0}, "jump_Å": 2.01, "neighbours_left_behind": 6, "other_atoms_that_moved_over_1_Å": ["Mo 3.2"], "band": [[0.0, 0.0], [0.2, 0.53], [1.3, 1.11], [1.8, 1.97], [2.0, 2.77], [2.0, 2.18], [1.9, 1.76], [1.9, 1.74], [1.8, 1.66], [1.8, 1.21], [2.0, 0.85]], "other_bands'_tops_eV": ["4.71", "4.91", "5.25 (unfinished)", "5.42 (unfinished)"], "moved_with_spin": false, "rise_in_the_cell's_pressure_from_start_to_top_GPa": -0.03}}, {"cell": 1, "solution_energy_eV": {"r²SCAN": 2.16, "PBEsol": 2.25, "RPBE": 2.42}, "barrier_eV": {"PBEsol": 2.12, "RPBE": 2.02}, "top_over_the_element_eV": {"r²SCAN": 4.27, "PBEsol": 4.37, "RPBE": 4.44}, "end_over_start_eV": {"PBEsol": 1.63, "RPBE": 1.55}, "log10_of_the_hop's_rate_per_s": {"100 °C": {"r²SCAN": -15.6, "PBEsol": -15.7, "RPBE": -14.4, "spread": 1.3}, "400 °C": {"r²SCAN": -2.6, "PBEsol": -2.7, "RPBE": -2.0, "spread": 0.7}}, "in_r²SCAN": {"start's_distance_from_the_void_Å": 0.5, "at_the_start": {"neighbours": {"C": {"count": 1, "shortest_Å": 2.24, "mean_Å": 2.24}, "Mo": {"count": 10, "shortest_Å": 2.69, "mean_Å": 2.85}}, "charge_e": 0.19, "volume_Å³": 15.5, "moment_μB": 0.0, "atoms_near": "C -0.12 2.22 -0.28; Mo 2.33 -0.29 -1.32; Mo -1.14 -2.43 0.20; Mo 1.10 -0.12 2.47; Mo -0.10 -1.63 -2.19; Mo -1.79 -0.22 2.06; Mo -2.22 1.59 -0.42; C -0.15 -1.83 2.09; Mo 0.31 1.73 -2.22; C 1.54 -2.27 -0.91; Mo 1.93 2.19 0.36; Mo -0.68 2.59 1.68; C -2.80 -1.42 0.49; Mo 1.84 -2.42 1.21"}, "host_atoms_displaced_over_1_Å_at_the_start": {"C": 1}, "rise_in_the_cell's_pressure_on_insertion_GPa": 4.31, "estimated_change_at_a_relaxed_volume_eV": {"solution_energy": -0.28, "barrier": -0.06}, "at_the_top": {"neighbours": {"Mo": {"count": 11, "shortest_Å": 2.59, "mean_Å": 2.92}}, "charge_e": -0.04, "volume_Å³": 16.9, "moment_μB": 0.0, "atoms_near": "Mo 2.42 -0.83 0.37; Mo -1.32 1.85 -1.29; Mo -0.81 -0.78 -2.47; Mo -1.80 0.21 2.04; Mo -0.14 -2.22 1.62; C -1.27 -2.26 -0.96; Mo -0.20 2.71 1.26; Mo 1.39 2.39 -1.15; C -2.12 2.03 0.71; C 1.63 -1.34 2.21; Mo 0.69 0.34 2.97; C 2.91 0.99 -0.38; Mo 1.10 -2.64 -1.32; Mo -2.91 -1.16 -0.37; Mo 2.45 -0.05 -2.28"}, "moving_most_across_the_top": "C, 2.8 Å from the guest", "at_the_end": {"neighbours": {"Mo": {"count": 12, "shortest_Å": 2.61, "mean_Å": 2.95}}, "charge_e": 0.04, "volume_Å³": 16.4, "moment_μB": 0.0}, "jump_Å": 2.79, "neighbours_left_behind": 5, "other_atoms_that_moved_over_1_Å": ["C 2.1", "Mo 1.8", "C 1.1", "Mo 1.0"], "band": [[0.0, 0.0], [0.3, 0.88], [0.4, 1.18], [0.5, 1.41], [0.4, 0.29], [0.4, 0.1], [0.4, 0.31], [1.1, 0.87], [2.0, 1.26], [2.6, 2.11], [2.8, 1.74]], "other_bands'_tops_eV": ["2.48", "2.66 (unfinished)", "4.14 (unfinished)", "4.44 (unfinished)"], "moved_with_spin": false, "rise_in_the_cell's_pressure_from_start_to_top_GPa": 0.45}}, {"cell": 2, "solution_energy_eV": {"r²SCAN": 2.35, "PBEsol": 2.04, "RPBE": 2.29}, "barrier_eV": {"r²SCAN": 3.06, "PBEsol": 3.2, "RPBE": 3.11}, "top_over_the_element_eV": {"r²SCAN": 5.41, "PBEsol": 5.25, "RPBE": 5.39}, "end_over_start_eV": {"r²SCAN": 1.13, "PBEsol": 0.91, "RPBE": 1.12}, "log10_of_the_hop's_rate_per_s": {"100 °C": {"r²SCAN": -28.4, "PBEsol": -30.4, "RPBE": -29.1, "spread": 2.0}, "400 °C": {"r²SCAN": -9.8, "PBEsol": -10.8, "RPBE": -10.1, "spread": 1.0}}, "in_r²SCAN": {"start's_distance_from_the_void_Å": 2.4, "at_the_start": {"neighbours": {"Mo": {"count": 9, "shortest_Å": 2.71, "mean_Å": 2.95}}, "charge_e": 0.06, "volume_Å³": 18.8, "moment_μB": 0.0, "atoms_near": "Mo 0.74 -2.60 0.16; Mo 0.61 1.66 -2.08; Mo -1.66 0.28 2.16; Mo 2.63 -0.60 1.06; C -0.68 2.70 -0.85; Mo -2.81 -0.88 -0.24; Mo 0.93 2.77 0.55; C -0.18 2.01 2.23; Mo 2.77 0.73 -1.21; Mo -1.50 -1.50 -2.38; Mo -2.19 1.45 -1.85; C -0.75 0.38 -3.13; C -0.03 -2.82 -1.86; Mo 1.04 -1.07 -3.07"}, "host_atoms_displaced_over_1_Å_at_the_start": {"C": 4, "Mo": 3}, "rise_in_the_cell's_pressure_on_insertion_GPa": 4.71, "estimated_change_at_a_relaxed_volume_eV": {"solution_energy": -0.32, "barrier": -0.21}, "at_the_top": {"neighbours": {"Mo": {"count": 8, "shortest_Å": 2.54, "mean_Å": 2.69}}, "charge_e": -0.24, "volume_Å³": 17.6, "moment_μB": 0.0, "atoms_near": "Mo -2.07 1.44 0.27; Mo 2.51 -0.20 0.69; Mo -0.28 -0.51 2.58; Mo 1.17 -1.40 -1.94; Mo 0.53 -2.52 0.73; Mo -1.33 -0.27 -2.31; Mo 1.07 1.99 -1.49; C -2.19 0.18 1.98; Mo 1.24 1.88 2.00; C -2.83 0.85 -1.50; C -0.47 1.49 -2.95; C 1.79 0.08 3.11"}, "moving_most_across_the_top": "the guest", "at_the_end": {"neighbours": {"Mo": {"count": 11, "shortest_Å": 2.63, "mean_Å": 2.9}}, "charge_e": -0.13, "volume_Å³": 17.3, "moment_μB": 0.0}, "jump_Å": 3.23, "neighbours_left_behind": 5, "other_atoms_that_moved_over_1_Å": ["C 2.9", "Mo 1.8"], "band": [[0.0, 0.0], [0.5, 0.58], [1.1, 1.79], [2.0, 2.89], [2.8, 3.03], [3.0, 2.57], [3.1, 2.31], [3.1, 2.68], [3.2, 2.24], [3.2, 1.72], [3.2, 1.07]], "other_bands'_tops_eV": ["3.14", "5.68 (unfinished)"], "moved_with_spin": false, "rise_in_the_cell's_pressure_from_start_to_top_GPa": 1.32}}, {"cell": 2, "solution_energy_eV": {"r²SCAN": 2.47, "PBEsol": 2.05, "RPBE": 2.47}, "barrier_eV": {"r²SCAN": 1.52, "PBEsol": 1.74, "RPBE": 1.53}, "top_over_the_element_eV": {"r²SCAN": 3.99, "PBEsol": 3.79, "RPBE": 4.0}, "end_over_start_eV": {"r²SCAN": 0.94, "PBEsol": 1.03, "RPBE": 0.89}, "log10_of_the_hop's_rate_per_s": {"100 °C": {"r²SCAN": -7.7, "PBEsol": -10.6, "RPBE": -7.8, "spread": 2.9}, "400 °C": {"r²SCAN": 1.7, "PBEsol": 0.1, "RPBE": 1.7, "spread": 1.6}}, "in_r²SCAN": {"start's_distance_from_the_void_Å": 1.8, "at_the_start": {"neighbours": {"Mo": {"count": 10, "shortest_Å": 2.57, "mean_Å": 2.88}}, "charge_e": 0.16, "volume_Å³": 15.9, "moment_μB": 0.0, "atoms_near": "Mo 1.49 -1.94 0.80; Mo -0.22 2.08 1.53; Mo -2.53 0.75 -0.22; C -2.25 -0.81 1.16; C -0.05 -2.59 -0.78; Mo 2.20 -0.17 -1.57; Mo -0.64 1.23 -2.44; C -2.02 -0.58 -2.01; Mo 1.54 2.39 -0.96; Mo -0.14 -1.56 -2.62; Mo 2.52 1.14 1.32; Mo -2.15 -2.16 -0.54; Mo 0.34 -0.76 3.11; C -1.64 2.58 -1.03; C 1.12 1.25 2.93; C -0.02 -2.63 2.23; C 1.00 0.03 -3.32; C 3.00 -1.83 -0.64"}, "host_atoms_displaced_over_1_Å_at_the_start": {"C": 6, "Mo": 3}, "rise_in_the_cell's_pressure_on_insertion_GPa": 3.81, "estimated_change_at_a_relaxed_volume_eV": {"solution_energy": -0.21, "barrier": -0.13}, "at_the_top": {"neighbours": {"C": {"count": 1, "shortest_Å": 2.39, "mean_Å": 2.39}, "Mo": {"count": 9, "shortest_Å": 2.48, "mean_Å": 2.84}}, "charge_e": 0.11, "volume_Å³": 16.6, "moment_μB": 0.0, "atoms_near": "C -0.23 1.01 2.15; Mo 0.05 -2.48 -0.01; Mo -1.52 1.93 0.68; Mo 0.84 -0.50 -2.49; Mo 1.90 1.91 0.36; Mo 0.19 2.14 -1.80; Mo -1.03 -1.10 2.38; C 2.15 1.09 -1.65; Mo 1.93 -1.36 1.83; C 1.68 -2.03 -1.41; Mo 3.06 -0.56 -0.67; C 0.17 3.25 0.21; Mo -3.15 0.30 -0.98; C -2.19 2.17 -1.49; C -3.36 -1.13 0.41; C -1.39 -2.95 1.49"}, "moving_most_across_the_top": "the guest", "at_the_end": {"neighbours": {"C": {"count": 1, "shortest_Å": 2.24, "mean_Å": 2.24}, "Mo": {"count": 11, "shortest_Å": 2.59, "mean_Å": 2.93}}, "charge_e": 0.13, "volume_Å³": 16.1, "moment_μB": 0.0}, "jump_Å": 2.37, "neighbours_left_behind": 4, "other_atoms_that_moved_over_1_Å": ["Mo 1.8", "C 1.3"], "band": [[0.0, 0.0], [0.1, 0.04], [0.2, 0.48], [0.4, 0.76], [0.7, 0.89], [1.1, 1.13], [1.6, 1.48], [2.0, 1.14], [2.4, 0.94]], "other_bands'_tops_eV": ["1.56", "1.68", "1.78 (unfinished)", "5.95 (unfinished)"], "moved_with_spin": false, "rise_in_the_cell's_pressure_from_start_to_top_GPa": 1.02}}, {"cell": 3, "solution_energy_eV": {"r²SCAN": 2.53, "PBEsol": 2.39, "RPBE": 2.7}, "barrier_eV": {"r²SCAN": 1.12, "PBEsol": 1.14, "RPBE": 1.07}, "top_over_the_element_eV": {"r²SCAN": 3.66, "PBEsol": 3.53, "RPBE": 3.77}, "end_over_start_eV": {"r²SCAN": 0.39, "PBEsol": 0.39, "RPBE": 0.4}, "log10_of_the_hop's_rate_per_s": {"100 °C": {"r²SCAN": -2.3, "PBEsol": -2.5, "RPBE": -1.6, "spread": 0.9}, "400 °C": {"r²SCAN": 4.7, "PBEsol": 4.6, "RPBE": 5.1, "spread": 0.5}}, "in_r²SCAN": {"start's_distance_from_the_void_Å": 0.6, "at_the_start": {"neighbours": {"C": {"count": 2, "shortest_Å": 2.24, "mean_Å": 2.31}, "Mo": {"count": 8, "shortest_Å": 2.6, "mean_Å": 2.83}}, "charge_e": 0.49, "volume_Å³": 15.2, "moment_μB": 0.0, "atoms_near": "C -1.62 -0.29 1.52; C 2.33 0.49 0.13; Mo 1.14 1.93 -1.32; Mo 1.75 -1.49 1.28; C -1.64 -1.82 -0.97; Mo -0.94 -0.16 -2.47; Mo 0.04 0.17 2.80; Mo -1.83 1.78 1.37; C -0.97 1.82 -2.06; Mo -1.18 -2.32 1.36; C 1.18 0.38 -2.72; Mo 0.15 -2.79 -1.18; Mo -3.03 -0.64 -0.06"}, "host_atoms_displaced_over_1_Å_at_the_start": {"C": 2}, "rise_in_the_cell's_pressure_on_insertion_GPa": 3.91, "estimated_change_at_a_relaxed_volume_eV": {"solution_energy": -0.22, "barrier": 0.03}, "at_the_top": {"neighbours": {"C": {"count": 2, "shortest_Å": 2.32, "mean_Å": 2.38}, "Mo": {"count": 9, "shortest_Å": 2.51, "mean_Å": 2.93}}, "charge_e": 0.39, "volume_Å³": 15.8, "moment_μB": 0.0}, "moving_most_across_the_top": "C, 4.7 Å from the guest", "at_the_end": {"neighbours": {"C": {"count": 1, "shortest_Å": 2.38, "mean_Å": 2.38}, "Mo": {"count": 8, "shortest_Å": 2.65, "mean_Å": 2.78}}, "charge_e": -0.09, "volume_Å³": 17.5, "moment_μB": 0.0}, "jump_Å": 2.06, "neighbours_left_behind": 5, "other_atoms_that_moved_over_1_Å": ["C 1.8", "C 1.7", "C 1.3", "C 1.2", "Mo 1.0"], "band": [[0.0, 0.0], [0.1, 0.36], [0.3, 0.7], [0.5, 0.76], [1.1, 0.54], [1.2, 1.11], [1.5, 1.03], [1.6, 1.0], [1.7, 0.78], [1.9, 0.66], [2.1, 0.36]], "other_bands'_tops_eV": ["1.20", "1.25 (unfinished)", "3.07 (unfinished)"], "moved_with_spin": false, "rise_in_the_cell's_pressure_from_start_to_top_GPa": -0.29}}, {"cell": 3, "took_the_site_of_a_host_atom": "Mo", "solution_energy_eV": {"PBEsol": 0.58, "RPBE": 1.08}, "barrier_eV": {"r²SCAN": 2.02, "PBEsol": 1.79, "RPBE": 1.83}, "top_over_the_element_eV": {"PBEsol": 2.37, "RPBE": 2.91}, "end_over_start_eV": {"r²SCAN": 1.86, "PBEsol": 1.73, "RPBE": 1.68}, "log10_of_the_hop's_rate_per_s": {"100 °C": {"r²SCAN": -14.4, "PBEsol": -11.3, "RPBE": -11.8, "spread": 3.1}, "400 °C": {"r²SCAN": -2.0, "PBEsol": -0.3, "RPBE": -0.6, "spread": 1.7}}, "in_r²SCAN": {"start's_distance_from_the_void_Å": 1.9, "at_the_start": {"neighbours": {"Mo": {"count": 11, "shortest_Å": 2.67, "mean_Å": 2.92}}, "charge_e": -0.15, "volume_Å³": 18.1, "moment_μB": 0.0, "atoms_near": "Mo 1.46 -2.23 0.19; Mo -1.24 -2.10 -1.36; Mo 0.60 1.62 -2.19; Mo 0.06 1.51 2.36; Mo -1.19 2.56 0.06; Mo -2.49 0.01 1.49; Mo -2.30 0.75 -1.70; Mo 1.81 2.37 0.13; Mo 2.65 0.28 1.41; Mo 2.70 -0.29 -1.62; Mo -0.47 -1.52 2.83; C 1.14 -0.19 3.05; C 1.21 -0.27 -3.19; C -2.18 2.06 1.90"}, "host_atoms_displaced_over_1_Å_at_the_start": {"C": 4, "Mo": 2}, "rise_in_the_cell's_pressure_on_insertion_GPa": 3.1, "estimated_change_at_a_relaxed_volume_eV": {"solution_energy": -0.14, "barrier": 0.05}, "at_the_top": {"neighbours": {"Mo": {"count": 12, "shortest_Å": 2.72, "mean_Å": 3.02}}, "charge_e": 0.27, "volume_Å³": 16.9, "moment_μB": 0.0}, "moving_most_across_the_top": "C, 4.7 Å from the guest", "at_the_end": {"neighbours": {"C": {"count": 1, "shortest_Å": 2.62, "mean_Å": 2.62}, "Mo": {"count": 13, "shortest_Å": 2.73, "mean_Å": 3.05}}, "charge_e": 0.28, "volume_Å³": 16.9, "moment_μB": 0.0}, "jump_Å": 2.51, "neighbours_left_behind": 4, "other_atoms_that_moved_over_1_Å": ["Mo 2.6", "Mo 2.4", "Mo 1.7", "C 1.7", "C 1.3", "Mo 1.3", "Mo 1.2", "C 1.2"], "band": [[0.0, 0.0], [0.1, 0.34], [0.4, 1.02], [0.9, 1.49], [1.4, 1.43], [1.6, 1.35], [1.7, 1.74], [1.7, 1.67], [2.0, 1.76], [2.3, 2.04], [2.5, 1.88]], "other_bands'_tops_eV": ["5.20 (unfinished)", "5.66 (unfinished)"], "moved_with_spin": false, "rise_in_the_cell's_pressure_from_start_to_top_GPa": -0.58}}], "run_times": ["a search for paths on the learned potential PET-MAD-S 1.6 (109 atoms): 3,987 s on 16 vCPUs (Intel Xeon).", "r²SCAN relaxations and elastic bands in our DFT code, for a guest in a void, 21 runs (109 atoms): 34 to 115 s each on one H100.", "searches for saddles and their ends with a learned potential, and not DFT, 10 runs (109 atoms): 43 to 158 s each on one shared H100.", "searches for lower electronic states, and single points in r²SCAN, PBEsol and RPBE, in our DFT code, 8 runs (108 to 109 atoms): 29 to 88 s each on one H100.", "a search for paths on the learned potential PET-MAD-S 1.6, 3 runs (109 atoms): 1,376 to 2,133 s each on 4 vCPUs (AMD EPYC, Intel Xeon).", "r²SCAN relaxation of an element's crystal in our DFT code (1 atoms): 19 s on 8 vCPUs (AMD EPYC).", "PBEsol relaxation of an element's crystal in our DFT code (1 atoms): 16 s on 8 vCPUs (AMD EPYC).", "RPBE relaxation of an element's crystal in our DFT code (1 atoms): 20 s on 8 vCPUs (AMD EPYC).", "searches for lower electronic states, and single points in r²SCAN, PBEsol and RPBE, in our DFT code (108 atoms): 27 s on one H200."]}